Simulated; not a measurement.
{"formula": "ZrNb3", "space_group": "Cmcm", "property": "electric field gradients and quadrupole couplings", "method": {"name": "r²SCAN", "program": "dft", "known_error": "In our tests on 74 crystals, 83 quadrupole couplings of various elements lay typically 10% from the measured ones, and within 25% four times in five, though small ones can be far off."}, "notes": ["The gradients are for atoms at rest. Vzz is the tensor's principal value of largest size. A coupling is the size of eQVzz/h, for the isotope's tabulated quadrupole moment Q (Stone, IAEA, INDC(NDS)-0833, 2021). A site's number counts its element's sites in the structure's order."], "caution": "Some of these results are doubtful; see the notes after them.", "structure": {"cell": {"a": 6.856, "b": 9.624, "c": 4.658}, "sites": [["Zr", "4c", 0, 0.1166, 0.25], ["Nb", "4c", 0, 0.6287, 0.25], ["Nb", "8g", 0.2276, 0.3767, 0.25]], "relaxed_in": "r²SCAN", "starting_structure": "a calculated one from the Alexandria database"}, "values": {"sites": {"Zr": {"Vzz_1e21_V_per_m2": -1.54, "asymmetry": 0.82, "isotope": "91Zr", "quadrupole_coupling_size_MHz": 6.55, "highest_NQR_line_MHz": 1.79}, "Nb1": {"Vzz_1e21_V_per_m2": -2.13, "asymmetry": 0.23, "Vzz_axis": "along b", "isotope": "93Nb", "quadrupole_coupling_size_MHz": 16.5, "highest_NQR_line_MHz": 2.73}, "Nb2": {"Vzz_1e21_V_per_m2": -3.11, "asymmetry": 0.7, "Vzz_axis": "towards a neighbouring Nb", "isotope": "93Nb", "quadrupole_coupling_size_MHz": 24.1, "highest_NQR_line_MHz": 3.85}}}, "ground_state": {"method": "r²SCAN", "program": "dft", "energy_above_hull_meV_per_atom": 80, "magnetic_order": "none"}, "notes_on_the_results": {"notes": ["By Löwdin's projections, Nb1's d orbitals hold 4.39 electrons, and dxy + dx²−y² − (dxz + dyz)/2 − dz² is +0.08, with z along the axis of Vzz; Nb2's d orbitals hold 4.37 electrons, and dxy + dx²−y² − (dxz + dyz)/2 − dz² is +0.07, with z along the axis of Vzz. These counts move charge from anions to cations, so they compare only between sites with like neighbours, and to about 0.03 electron. A positive imbalance makes Vzz more positive, but uneven p orbitals, which aren't counted, often outweigh it.", "At Zr, a coarser mesh of k-points may change the gradient by up to a quarter, or by 0.04 × 10²¹ V/m² where it is small.", "Where the asymmetry is near 1, Vzz's sign and axis say little."]}, "run_times": {"this_property": ["r²SCAN single point with electric field gradients, 2 runs (8 atoms): 7 s (1,344 k-points) and 15 s (2,592 k-points) on 16 vCPUs.", "r²SCAN single point (8 atoms, 588 k-points): 18 s on 4 vCPUs (AMD EPYC).", "Together these used 7.1 vCPU-minutes."]}}